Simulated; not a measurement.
{"formula": "Pr21Fe8C12Bi7", "space_group": "Fm-3m", "property": "magnetic moments under pressure", "method": {"name": "r²SCAN, from cells of slightly less and more volume with the shape and atoms relaxed, at 0 K", "program": "our DFT code", "known_error": "In our tests of r²SCAN on three strongly magnetic metals, the net moment's fall with pressure was within 12% of the measured one in two of them, but three times too small in YFe₂, and in 29 crystals whose d ln m/d ln V was 1 or more, another meta-GGA found no magnetic order in half, and typically differed by a factor of two in the rest; none of those tests used our PAW files with 4f in the core."}, "notes": ["The values leave out spin–orbit coupling.", "The remaining notes are on the crystal's structure and ground state.", "Pr is calculated as trivalent, with its 4f electrons held in the core, so their moment and levels are left out. Its PAW file is pslibrary's, regenerated with an added f projector that was set by agreement with VASP.", "r²SCAN can give a metal moments that are too large, or that the real one lacks, and can choose the wrong order."], "caution": "The crystal's structure or ground state is in some doubt; see the notes after the results.", "values": {"log_moment_slope_with_log_volume": 1.58, "hydrostatic_bulk_modulus_GPa": 66.9}, "structure": {"cell": {"a": 16.413}, "sites": [["Pr", "4a", 0, 0, 0], ["Pr", "32f", 0.138, 0.138, 0.138], ["Pr", "48i", 0.5, 0.171, 0.171], ["Fe", "32f", 0.3063, 0.3063, 0.3063], ["C", "48g", 0.1077, 0.25, 0.25], ["Bi", "4b", 0.5, 0.5, 0.5], ["Bi", "24e", 0.2085, 0, 0]], "relaxed_in": "r²SCAN", "starting_structure": "a measured one from the Crystallography Open Database"}, "ground_state": {"method": "r²SCAN", "program": "our DFT code", "energy_above_hull_meV_per_atom": 0, "magnetic_order_without_4f_moments": "antiferromagnetic"}, "notes_on_the_results": {"notes": ["With 2% less and more volume (steps of 0.02 in ln V), and the shape and atoms relaxed, in the same magnetic order, the pressure changes by +1.40 and −1.28 GPa, which is a bulk modulus of 66.9 GPa.", "The integral of the spin density's size, which is 0.44 μB per atom, changes by −3.18% when squeezed and by +3.14% when stretched, so d ln m/d ln V is 1.58.", "The remaining notes are on the crystal's structure and ground state.", "In its magnetic order, a distortion strains the crystal by up to 0.2% and shifts atoms by up to 0.01 Å, which is averaged out in the structure that is given."]}, "run_times": {"this_property": ["Our DFT code, r²SCAN relaxation in a fixed cell, 5 runs (48 atoms, 5×5×5 k-mesh, spin-polarised): from 1.9 min (1 step) to 19 min (5 steps) on 16 vCPUs, summing to 46 min."]}}